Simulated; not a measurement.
{"formula": "RbScGa2Cl6", "space_group": "R3", "property": "refractive index and optical absorption", "method": {"name": "r²SCAN+rVV10 by independent particles, moved to HSE06's gap, without excitons, local fields, phonons or spin–orbit coupling", "program": "dft", "known_error": "In our tests on 54 crystals with direct gaps over 1.2 eV, it missed the refractive index measured below the gap by 3% on average, while Abbe numbers were about a quarter too high, and absorption near the edge was often only half the measured."}, "notes": ["The onsets share the error of HSE06's gap. In our tests on 31 oxides and halides of Zn, Cd, Ga, In, Ge, Sn or Sb, HSE06's gap was nearly always narrower than the measured one, by 0.55 eV on average.", "Coordinates of k are in the reciprocal axes of the conventional cell.", "The remaining notes are on the crystal's structure and ground state.", "The gap of a halide in r²SCAN+rVV10 is typically 25 to 35% too narrow, by our tests."], "structure": {"cell": {"a": 7.464, "c": 18.287}, "sites": [["Rb", "3a", 0, 0, 0], ["Sc", "3a", 0, 0, 0.4822], ["Ga", "3a", 0, 0, 0.2774], ["Ga", "3a", 0, 0, 0.7913], ["Cl", "9b", 0.0304, 0.2928, 0.5541], ["Cl", "9b", 0.0286, 0.7528, 0.3937]], "relaxed_in": "r²SCAN+rVV10", "starting_structure": "a calculated one from the Alexandria database"}, "values": {"refractive_index_at_long_wavelengths": 1.87, "electronic_permittivity": 3.51, "refractive_index_at_589_nm": 1.94, "refractive_index_at_589_nm_by_polarisation": {"across c": 1.95, "along c": 1.91}, "birefringence_at_long_wavelengths": 0.036, "birefringence_at_589_nm": 0.046, "abbe_number": 19, "onset_of_direct_absorption_at_1_per_μm_eV": 3.98, "onset_above_band_gap_eV": 0.03, "onset_of_direct_absorption_at_10_per_μm_eV": 4.17, "direct_absorption_at_589_nm_per_μm": 0, "efficiency_of_an_ideal_solar_cell_0.5_μm_thick_by_direct_absorption_percent": 0.0}, "ground_state": {"method": "r²SCAN+rVV10", "program": "dft", "energy_above_hull_meV_per_atom": 143, "magnetic_order": "none"}, "notes_on_the_results": {"notes": ["Every transition is moved up by 0.85 eV, which makes the least direct gap 3.97 eV, as in HSE06. The band gap in HSE06 is 3.94 eV, and without phonons nothing is absorbed between the two.", "The transition across r²SCAN+rVV10's least direct gap, at a point near k = (0, 0, 0.17), is weak: its Kane energy 2|p|²/m is 0.99 eV, as a mean over polarisations (1.5 across c and 0.00 along c). That is summed over the 2 transitions within about 0.03 eV of the lowest. The first transition at that point whose mean Kane energy is 1 eV or more lies 1.18 eV higher.", "Some polarisation reaches 1 per μm at 3.97 eV, and at 4.13 eV all of them do, a spread of 0.16 eV. By axis, it is first reached at 3.97 eV across c and 4.13 eV along c.", "Up to 11 eV, the mean ε₂, smoothed by 0.1 eV, has peaks of 2.5 at 4.4 eV, 4.7 at 6.1 eV, 4.2 at 6.9 eV and 3.8 at 7.9 eV."]}, "run_times": {"this_property": ["HSE06 single point with band energies (10 atoms, 16 k-points, bands at 3 k-points): 28 s on 16 vCPUs (Intel Xeon).", "r²SCAN+rVV10 single point with independent-particle optics (10 atoms, 4×4×4 k-mesh, 102 bands, k·p interpolation between the k-points): 80 s on 4 vCPUs (Intel Xeon).", "r²SCAN+rVV10 single point with independent-particle optics (10 atoms, 4×4×4 k-mesh, 1 k-point for the optics, 28 empty bands): 62 s on 4 vCPUs (Intel Xeon).", "Together these used 17 vCPU-minutes."]}}